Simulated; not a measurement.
{"formula": "BaSr2(BO3)2", "space_group": "C2/m", "property": "refractive index and optical absorption", "method": {"name": "r²SCAN by independent particles, moved to HSE06's gap, without excitons, local fields, phonons or spin–orbit coupling", "program": "dft", "known_error": "In our tests on 54 crystals with direct gaps over 1.2 eV, it missed the refractive index measured below the gap by 3% on average, while Abbe numbers were about a quarter too high, and absorption near the edge was often only half the measured."}, "notes": ["The remaining notes are on the crystal's structure and ground state.", "The gap in r²SCAN is typically 20 to 30% too narrow, by our tests."], "structure": {"cell": {"a": 9.291, "b": 5.22, "c": 7.218, "beta": 114.16}, "sites": [["Ba", "2a", 0, 0, 0], ["Sr", "4i", 0.1903, 0, 0.6456], ["B", "4i", 0.4722, 0, 0.2818], ["O", "4i", 0.3122, 0, 0.1721], ["O", "8j", 0.057, 0.2728, 0.3331]], "relaxed_in": "r²SCAN", "starting_structure": "a calculated one from the Alexandria database"}, "values": {"refractive_index_at_long_wavelengths": 1.72, "electronic_permittivity": 2.94, "refractive_index_at_589_nm": 1.73, "refractive_index_at_589_nm_by_polarisation": {"at 9° from c": 1.7, "along b": 1.74, "nearly perpendicular to the bc plane": 1.76}, "birefringence_at_long_wavelengths": 0.059, "birefringence_at_589_nm": 0.061, "abbe_number": 55, "onset_of_direct_absorption_at_1_per_μm_eV": 5.93, "onset_above_band_gap_eV": 1.24, "onset_of_direct_absorption_at_10_per_μm_eV": 6.94, "direct_absorption_at_589_nm_per_μm": 0, "efficiency_of_an_ideal_solar_cell_0.5_μm_thick_by_direct_absorption_percent": 0.0}, "ground_state": {"method": "r²SCAN", "program": "dft", "energy_above_hull_meV_per_atom": 84, "magnetic_order": "none"}, "notes_on_the_results": {"notes": ["Every transition is moved up by 1.09 eV, which makes the least direct gap 4.68 eV, as in HSE06. That is also its band gap.", "The transition across r²SCAN's least direct gap, at Γ, is weak: its Kane energy 2|p|²/m is 0.03 eV, as a mean over polarisations. The first transition at that point whose mean Kane energy is 1 eV or more lies 2.10 eV higher.", "Direct absorption that is under 1 per μm, but can still matter in a thick piece, begins at the least direct gap of 4.68 eV.", "Some polarisation reaches 1 per μm at 5.40 eV, and at 6.03 eV all of them do, a spread of 0.64 eV. The first polarisation lies along b and the last at 5° from c, 90° apart. In between, the strongest absorption falls back to 1.8 per μm, at 5.93 eV.", "Up to 12 eV, the mean ε₂, smoothed by 0.1 eV, has peaks of 2.4 at 8.0 eV and 3.8 at 9.9 eV.", "The onsets share the error of HSE06's gap. In our tests on crystals other than halides to which it gave 4 to 6 eV, HSE06 missed 14 measured band gaps by 0.4 eV on average, nearly always too narrow, and 28 edges of absorption by as much, either way."]}, "run_times": {"this_property": ["HSE06 single point with band energies (11 atoms, 30 k-points, bands at 4 k-points): 7 s on 16 vCPUs (AMD EPYC).", "r²SCAN single point with independent-particle optics (11 atoms, 108 k-points, 86 bands, k·p interpolation between the k-points): 45 s on 4 vCPUs (AMD EPYC).", "r²SCAN single point with independent-particle optics (11 atoms, 108 k-points, 1 k-point for the optics, 35 empty bands): 12 s on 4 vCPUs (AMD EPYC).", "Together these used 5.7 vCPU-minutes."]}}